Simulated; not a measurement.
{"formula": "La6Ir2AuTe3", "space_group": "C2/m", "property": "relaxed structure and formation energy", "method": {"name": "r²SCAN+rVV10", "program": "our DFT code"}, "notes": ["A learned potential took the relaxation's first steps, and DFT finished it. No distortion of lower symmetry was looked for, except any that an order of spins or orbitals brings, so the crystal may be unstable against one.", "The values with spin–orbit coupling rest on a further run, with no atom moved. All the others leave it out. In our tests on six compounds, our DFT code and VASP differed by 0.01 eV per atom on average in the coupling's effect on the formation energy.", "The hull is built from a list of measured and predicted phases of these elements, in the same method. Most of those were relaxed by a learned potential and then loosely by DFT, which in a few left the potential's cell as it was.", "In our tests the cohesive energies of 22 transition metals missed by 0.4 eV per atom on average, and a compound carries its elements' errors in proportion.", "The states at the Fermi level are averaged over about 0.1 eV.", "A label such as La1 counts that element's sites, in the structure's order.", "Our list of phases has no other structure of this formula, so none was compared."], "values": {"formation_energy_eV_per_atom": -1.311, "energy_above_hull_meV_per_atom": 38, "cohesive_energy_eV_per_atom": 5.64, "band_gap_eV": 0.0, "states_at_fermi_level_per_eV_per_atom": 0.7, "unenhanced_sommerfeld_coefficient_mJ_per_K2_per_mol_of_atoms": 1.65, "density_g_per_cm3": 8.08, "volume_Å3_per_atom": 30.78, "magnetic_order": "none", "formation_energy_with_spin_orbit_eV_per_atom": -1.3, "band_gap_with_spin_orbit_eV": 0.0, "states_at_fermi_level_with_spin_orbit_per_eV_per_atom": 0.72, "dimensions_of_bonding": 3, "is_polar": false, "nearest_neighbours_Å": {"La–Ir": 2.91, "La–Au": 3.09, "La–Te": 3.22}, "neighbours": {"La1": "2 Ir at 2.91 Å, 1 Au at 3.09 Å, 3 Te (1 at 3.22 and 2 at 3.34 Å) and 1 La at 3.89 Å", "La2": "2 Ir at 2.91 and 2.93 Å, 1 Au at 3.11 Å and 3 Te (1 at 3.25 and 2 at 3.37 Å)", "Ir": "6 La (4 at 2.91 and 2 at 2.93 Å) [octahedron, angles 84 to 93°]", "Au": "6 La (2 at 3.09 and 4 at 3.11 Å) [octahedron, angles 85 to 95°]", "Te1": "6 La (2 at 3.22 and 4 at 3.37 Å) [TeLa₆ octahedron, angles 79 to 101°]", "Te2": "6 La (2 at 3.25, 2 at 3.34 and 2 at 3.37 Å) [TeLa₆ octahedron, angles 78 to 103°]"}, "lowest_mixture_of_other_formulas": [{"formula": "La6IrTe5", "space_group": "C2/m", "share_of_atoms": 0.6, "formation_energy_eV_per_atom": -1.688, "structure_is_by_analogy": true}, {"formula": "La2IrAu", "space_group": "C2/m", "share_of_atoms": 0.333, "formation_energy_eV_per_atom": -0.858, "structure_is_from": "our own calculations"}, {"formula": "LaIr", "space_group": "P6_3/mmc", "share_of_atoms": 0.067, "formation_energy_eV_per_atom": -0.748, "structure_is_from": "Alexandria"}], "energy_above_that_mixture_meV_per_atom": 38}, "structure": {"cell": {"a": 7.458, "b": 12.919, "c": 8.063, "beta": 108.01}, "sites": [["La", "4i", 0.2837, 0, 0.7898], ["La", "8j", 0.2481, 0.1772, 0.2152], ["Ir", "4g", 0, 0.3325, 0], ["Au", "2a", 0, 0, 0], ["Te", "2d", 0, 0.5, 0.5], ["Te", "4h", 0, 0.1602, 0.5]], "relaxed_in": "r²SCAN+rVV10", "before_relaxation": {"source": "a calculated one from the Alexandria database", "space_group": "C2/m", "cell": {"a": 7.503, "b": 12.996, "c": 8.098, "beta": 108.01}, "sites": [["La", "4i", 0.284, 0, 0.7889], ["La", "8j", 0.249, 0.1776, 0.2158], ["Ir", "4g", 0, 0.3326, 0], ["Au", "2a", 0, 0, 0], ["Te", "2d", 0, 0.5, 0.5], ["Te", "4h", 0, 0.1602, 0.5]]}}, "notes_on_the_results": {"notes": ["Through its 3 Te, each La shares edges with 3 La, and corners with 9 La (La–Te–La 78 to 180°). That count leaves out Ir and Au.", "The formation energy is relative to double hcp La, fcc Ir, fcc Au and trigonal Te.", "No lower state came from starting with parallel or opposed spins."], "on_the_method": {"known_error": "On compounds with a large volume per atom in our tests, it missed measured formation enthalpies by 0.06 eV per atom and volumes by 1.7% on average. Its competing phases and elements may have used any of our builds. Put on one zero, their energies agreed within 0.13 meV per atom in nine of ten, but about one magnetic run in fifty ended in another state."}}, "run_times": {"relaxation_and_ground_state": ["The learned potential PET-MAD, first guess at the structure, which DFT may not use (12 atoms): 9 s on 4 vCPUs (Intel Xeon).", "Our DFT code, r²SCAN+rVV10 single point (12 atoms, 3×3×3 k-mesh, spin-polarised): 32 s on 4 vCPUs (AMD EPYC).", "Our DFT code, r²SCAN+rVV10 single point, 11 runs: from 9 s (12 atoms, 100 k-points, light settings) to 39 s (24 atoms, 48 k-points, spin-polarised, light settings) on 16 vCPUs (AMD EPYC), summing to 3.5 min.", "Our DFT code, r²SCAN+rVV10 relaxation (12 atoms, 5×5×5 k-mesh, 5 steps): 19 s on 16 vCPUs (AMD EPYC).", "Our DFT code, r²SCAN+rVV10 single point with band energies (12 atoms, 135 k-points, bands at 193 k-points): 29 s on 16 vCPUs (AMD EPYC).", "Our DFT code, r²SCAN+rVV10 single point with density of states (12 atoms, 4×4×4 k-mesh, 8×8×8 k-mesh for the density of states): 15 s on 16 vCPUs (AMD EPYC).", "Our DFT code, r²SCAN+rVV10+SOC single point with density of states (12 atoms, 4×4×4 k-mesh, 8×8×8 k-mesh for the density of states): 91 s on 16 vCPUs (AMD EPYC).", "Together these used 1.7 vCPU-hours."]}}